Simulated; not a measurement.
{"formula": "Sr2Ti2Sb2OF2", "space_group": "I4/mmm", "property": "vacancy", "of": {"defect": "F vacancy", "charge": 0}, "method": {"name": "r²SCAN supercell, relaxed in a fixed cell", "program": "dft", "known_error": "In 25 pure metals the vacancy's energy was 0.3 eV from the measured one on average and up to 1.1 eV off; no alloy or metallic compound was checked, and of magnetic compounds only two oxides, whose O vacancies were 0.3 and 0.9 eV too high."}, "notes": ["It is in an antiferromagnetic supercell of 72 atoms that repeats every 11.6 Å.", "In the compound the chemical potential of F is at most its element's, and wherever it is lower, the vacancy costs less by as much.", "The values leave out spin–orbit coupling.", "The remaining notes are on the crystal's structure and ground state.", "Without a U, r²SCAN can turn an insulating oxide or halide with moments into a metal.", "r²SCAN can give a metal moments that are too large, or that the real one lacks, and can choose the wrong order."], "caution": "The crystal's structure or ground state is in some doubt; see the notes after the results.", "values": {"formation_energy_with_its_atom_put_in_its_element_eV": 6.37, "the_same_with_no_atom_moved_eV": 6.61, "element_as": "F₂ molecules", "change_of_net_moment_muB": 0.2}, "structure": {"cell": {"a": 4.118, "c": 20.983}, "sites": [["Sr", "4e", 0, 0, 0.1838], ["Ti", "4c", 0, 0.5, 0], ["Sb", "4e", 0, 0, 0.4041], ["O", "2a", 0, 0, 0], ["F", "4d", 0, 0.5, 0.25]], "relaxed_in": "r²SCAN", "starting_structure": "a calculated one from the Materials Project"}, "ground_state": {"method": "r²SCAN", "program": "dft", "energy_above_hull_meV_per_atom": 0, "magnetic_order": "antiferromagnetic"}, "notes_on_the_results": {"notes": ["A magnetic order or a slight distortion makes its F atoms unlike, and this is the cheapest that was calculated.", "Relaxing moves the nearest atoms: 4 Sr by 0.20 Å outwards; 4 F by 0.13 Å inwards.", "A learned potential (PET-OMat) gave DFT its first guesses, and found no other low minimum by pushing the atoms around this vacancy. Also relaxed: another F, at the same energy (its largest move is Sr's 0.21 Å).", "The remaining notes are on the crystal's structure and ground state.", "In its magnetic order, a distortion strains the crystal by up to 0.6% and shifts atoms by up to 0.05 Å, which is averaged out in the structure that is given."]}, "run_times": {"this_property": ["The learned potential PET-OMat, relaxations of a supercell with a vacancy (71 atoms, 2 defect positions): 63 s on 16 vCPUs (AMD EPYC).", "r²SCAN relaxation in a fixed cell, 3 runs (18 k-points, spin-polarised): from 3.2 min (71 atoms, 4 steps) to 3.6 min (72 atoms, 5 steps) on 16 vCPUs (AMD EPYC), summing to 10 min.", "r²SCAN single point, 4 runs (spin-polarised): from 26 s (18 atoms, 72 k-points) to 3.6 min (71 atoms, 18 k-points) on 16 vCPUs (AMD EPYC), summing to 8.2 min.", "r²SCAN single point, 2 runs (71 atoms, 120 k-points, spin-polarised): 9.1 to 9.2 min each on 32 vCPUs (AMD EPYC).", "Together these used 15 vCPU-hours.", "Its runs, timed or not, include those on the perfect crystal, but not any shared ones behind its element's energy."]}}